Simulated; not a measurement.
{"material": "amorphous SiO₂/largely crystalline HfO₂ with an oxide layer of 75% Dy and 25% Na", "family": "dipole layers between amorphous silica and largely crystalline hafnia", "design": {"dopant": "Na", "codopant": "Dy", "share": 75}, "added_cations_1e14_per_cm2": {"Dy": 5.44, "Na": 1.81}, "method": "Learned potentials made this structure. NEP89 quenched the two films, and PET-MAD relaxed them, and then, with every mass set to 25 u, melted the middle of the stack at 5000 K, held it at 3200 K for 4.5 ps, cooled it to 1400 K in 9 ps and then to 100 K, and relaxed it. r²SCAN in our DFT code at 500 eV (PAW, Γ point, dipole correction) then relaxed it for up to 12 steps, towards 0.12 eV/Å. Atoms tagged 0 stayed where the potentials put them, and those tagged 2 moved as one body. The undoped stacks' and crystalline oxides' values were calculated beforehand in our DFT code, with the same PAW files. A threshold shift is the vacuum step of a blank, which is the same stack with a layer of HfO₂, less this stack's. The learned potential is poor for open 4f shells, so it melted Y in place of Dy, and only the DFT relaxation tells the two apart. There Dy is trivalent, with its 4f electrons held in the core, so their levels are left out of the gap.", "check_against_measurements": "This method missed its check: for six elements, differences between mean shifts were 0.32 V off, where 0.25 was allowed and predicting no change gives 0.44. That supports a large change's direction, and not its size. The other quantities are unchecked. Measured with Dy alone, in other stacks: about −0.25 V from a 1 nm cap, of which an unknown share reached the interface (Van Elshocht et al., Journal of Vacuum Science and Technology B 27, 209, 2009). No measured shift was compared for Na.", "limits": "There is no silicon channel, gate metal or fixed charge, and the layer was put at the interface by hand. The potentials have no explicit long-range electrostatics. PET-MAD's energies favour large dipoles more than r²SCAN's do, so it probably exaggerates differences between layers. The slab's free faces can set its gap. The melt's height is fixed by an assumed volume for each oxide, which the added thickness mostly repeats.", "note": "This is one small glass. Its step scatters from glass to glass by 0.6 to 1.2 V, depending on the layer, so only the mean of many is a prediction. A state's shares are as our DFT code divides it among the atoms, and another division would give other shares.", "caution": "Some of these results are doubtful; see the notes after them.", "zero_of_the_shifts": "The blank only adds HfO₂ to HfO₂, which should shift nothing, yet its vacuum step lies 0.26 ± 0.05 V from that of the stack with no layer, for an unknown cause. So the zero of these shifts is unsure by about that much, and those from the blank were mostly more negative than the measured ones.", "threshold_shift_of_all_cells_V": {"mean": -0.84, "standard_error": 0.089, "cells": 127, "mean_from_the_stack_with_no_layer": -0.579}, "r2SCAN": {"vacuum_step_hafnia_less_silica_eV": 0.943, "slab_gap_eV": 2.776, "highest_filled_state_shares": {"Si": 0.01, "O": 0.95, "Hf": 0.03, "Na": 0.0, "Dy": 0.01}, "lowest_empty_state_shares": {"Si": 0.22, "O": 0.68, "Hf": 0.0, "Na": 0.09, "Dy": 0.01}, "threshold_shift_V": -2.486, "largest_force_left_eV_per_angstrom": 0.088, "dopants": {"Dy": {"effective_coordination_number": 5.06, "oxygen_bond_angstrom": 2.251, "share_of_its_oxygens_on_Si": 0.48, "share_of_its_oxygens_on_Hf": 0.52}, "Na": {"effective_coordination_number": 3.83, "oxygen_bond_angstrom": 2.391, "share_of_its_oxygens_on_Si": 1.0, "share_of_its_oxygens_on_Hf": 0.12}}, "Si_O_Si_bridges": 40, "oxygens_on_one_Si": 16, "O_O_bonds": 0}, "structure_from_the_learned_potentials": {"cell_angstrom": [10.5, 10.5, 29.0], "elements": "Si O Si Si Si O O O O Si O O Si O O O O O Si O O Si O O Si Si O Si O Si O O O O Si O O Si O Si O O O Si Si O Si Si Si O Si O O O Si O O O O O O O O Si O O O O O Si O O Hf O Hf O O O O O O Hf O O O Hf Hf O Hf O O Hf Hf Hf O O Hf O Hf O O Hf Hf Hf O Hf O O O Hf O O Hf Hf Hf O O O O O O Hf O O Hf O O O O O O O O O O Hf O O Hf Hf O O O O O O Na O Dy O Dy Dy O Dy O O O O Dy Na O Dy", "tags": "000010011100010000011100110110011101101110000110110000111001101111001000221212122212212122222111211121122122221122122121122111222221111112111111111111111111111111", "positions_angstrom": [[8.664, 9.329, 6.463], [10.185, 8.838, 6.402], [7.684, 6.596, 6.316], [7.259, 2.282, 8.742], [3.573, 0.03, 14.213], [2.057, 10.131, 6.384], [5.978, 1.662, 7.949], [3.673, 5.999, 12.503], [5.798, 7.608, 12.124], [2.895, 2.384, 9.339], [9.453, 3.037, 5.47], [3.985, 9.291, 7.86], [4.941, 5.082, 6.49], [10.032, 10.107, 9.947], [10.035, 4.465, 7.719], [1.264, 8.725, 8.448], [8.048, 9.364, 7.983], [1.68, 3.224, 8.516], [7.469, 8.053, 8.783], [3.763, 0.195, 12.57], [3.865, 7.383, 10.119], [3.201, 0.039, 11.077], [6.226, 5.941, 5.973], [8.746, 0.332, 5.853], [5.332, 4.453, 9.457], [4.647, 6.676, 11.45], [8.416, 2.32, 7.627], [8.451, 10.211, 10.517], [4.151, 3.332, 9.599], [5.539, 1.998, 6.403], [4.389, 0.881, 6.132], [8.728, 6.026, 11.48], [0.196, 7.586, 10.607], [7.866, 1.132, 9.786], [3.386, 0.126, 7.174], [2.606, 1.574, 10.719], [0.41, 4.986, 10.119], [2.026, 5.938, 6.337], [7.741, 10.494, 17.601], [1.048, 10.285, 15.733], [6.789, 3.679, 9.35], [6.88, 1.986, 5.48], [7.811, 8.13, 5.715], [4.512, 8.522, 9.161], [0.859, 4.606, 8.633], [8.356, 10.347, 12.087], [7.154, 1.174, 16.532], [1.22, 8.806, 6.827], [10.279, 6.09, 11.202], [5.484, 5.422, 10.704], [9.922, 4.499, 6.09], [8.8, 5.603, 5.694], [1.813, 5.718, 7.938], [5.887, 7.891, 8.642], [0.238, 6.017, 14.16], [8.496, 2.19, 16.518], [5.494, 9.194, 17.42], [4.932, 5.23, 8.093], [3.539, 5.602, 5.871], [1.878, 9.581, 10.932], [9.659, 3.996, 18.054], [0.9, 5.006, 5.573], [4.42, 9.869, 10.206], [0.729, 8.948, 9.971], [7.825, 8.688, 10.232], [2.022, 10.025, 14.43], [4.967, 3.49, 6.179], [1.839, 7.519, 6.084], [0.604, 5.853, 12.582], [8.409, 1.913, 6.056], [7.998, 6.759, 7.931], [3.024, 1.074, 8.417], [6.194, 5.174, 22.005], [7.306, 3.424, 21.714], [8.357, 0.044, 19.547], [10.027, 10.422, 21.517], [0.901, 5.139, 19.941], [7.636, 1.675, 23.528], [1.284, 1.27, 16.332], [4.827, 1.671, 23.48], [10.026, 3.417, 21.512], [3.53, 10.421, 23.103], [5.926, 5.726, 14.674], [2.057, 10.42, 21.711], [7.307, 10.426, 21.715], [1.607, 7.158, 16.338], [0.942, 1.671, 21.994], [7.426, 6.969, 17.109], [0.944, 8.671, 21.996], [2.385, 8.672, 23.526], [2.385, 1.674, 23.519], [8.782, 3.421, 23.101], [0.944, 5.17, 21.994], [10.21, 2.086, 17.626], [5.08, 6.618, 18.261], [6.523, 1.142, 19.806], [6.195, 8.675, 22.003], [3.46, 9.114, 19.529], [10.486, 6.874, 19.239], [4.698, 9.437, 14.56], [4.778, 10.424, 21.52], [3.617, 7.112, 19.532], [2.216, 3.554, 19.485], [8.781, 10.424, 23.103], [7.638, 5.172, 23.53], [3.375, 2.164, 16.811], [10.079, 1.672, 23.473], [4.828, 5.173, 23.479], [2.056, 6.921, 21.712], [6.191, 1.674, 22.004], [2.017, 6.875, 18.312], [8.712, 5.836, 19.47], [3.53, 6.92, 23.104], [3.528, 3.421, 23.103], [8.183, 3.864, 19.492], [10.024, 6.92, 21.513], [4.828, 8.671, 23.476], [8.752, 8.428, 19.057], [2.385, 5.171, 23.525], [10.144, 6.83, 17.201], [4.003, 2.805, 18.8], [8.784, 6.922, 23.104], [7.638, 8.678, 23.53], [10.262, 0.121, 18.377], [5.063, 4.434, 18.315], [3.72, 1.468, 14.929], [4.777, 6.922, 21.52], [10.08, 5.17, 23.469], [4.777, 3.422, 21.521], [2.057, 3.423, 21.708], [10.08, 8.667, 23.472], [3.465, 6.976, 15.699], [0.866, 8.597, 19.926], [6.26, 8.773, 19.918], [6.391, 5.132, 19.95], [1.706, 10.227, 19.006], [8.982, 1.972, 19.401], [7.306, 6.925, 21.72], [5.1, 10.414, 18.805], [7.102, 7.095, 19.102], [1.417, 1.635, 19.865], [0.353, 7.571, 14.661], [4.173, 4.07, 16.506], [7.02, 4.065, 17.849], [9.212, 5.495, 14.467], [5.671, 1.525, 17.147], [10.376, 9.382, 13.215], [7.486, 8.207, 14.581], [5.507, 7.721, 15.938], [10.02, 10.094, 15.333], [7.38, 6.414, 13.236], [3.787, 5.212, 14.537], [1.487, 9.18, 16.89], [8.835, 8.74, 16.552], [1.64, 3.2, 17.639], [1.406, 5.344, 15.096], [7.069, 0.562, 15.053], [3.558, 5.084, 19.665], [8.54, 5.1, 16.554], [10.335, 1.601, 8.86], [3.282, 0.521, 17.988], [6.623, 9.82, 13.452]]}, "structure_after_r2SCAN": {"cell_angstrom": [10.5, 10.5, 29.0], "elements": "Si O Si Si Si O O O O Si O O Si O O O O O Si O O Si O O Si Si O Si O Si O O O O Si O O Si O Si O O O Si Si O Si Si Si O Si O O O Si O O O O O O O O Si O O O O O Si O O Hf O Hf O O O O O O Hf O O O Hf Hf O Hf O O Hf Hf Hf O O Hf O Hf O O Hf Hf Hf O Hf O O O Hf O O Hf Hf Hf O O O O O O Hf O O Hf O O O O O O O O O O Hf O O Hf Hf O O O O O O Na O Dy O Dy Dy O Dy O O O O Dy Na O Dy", "tags": "000010011100010000011100110110011101101110000110110000111001101111001000221212122212212122222111211121122122221122122121122111222221111112111111111111111111111111", "positions_angstrom": [[8.664, 9.329, 6.463], [10.185, 8.838, 6.402], [7.684, 6.596, 6.316], [7.259, 2.282, 8.742], [3.42, -0.024, 14.125], [2.057, 10.131, 6.384], [5.978, 1.662, 7.949], [3.468, 5.961, 12.351], [5.624, 7.634, 12.041], [2.885, 2.38, 9.335], [9.453, 3.037, 5.47], [3.985, 9.291, 7.86], [4.941, 5.082, 6.49], [10.004, 10.097, 9.973], [10.035, 4.465, 7.719], [1.264, 8.725, 8.448], [8.048, 9.364, 7.983], [1.68, 3.224, 8.516], [7.469, 8.053, 8.783], [3.756, 0.181, 12.506], [3.792, 7.365, 10.024], [3.168, 0.025, 11.036], [6.226, 5.941, 5.973], [8.746, 0.332, 5.853], [5.318, 4.446, 9.457], [4.504, 6.661, 11.391], [8.416, 2.32, 7.627], [8.416, 10.205, 10.525], [4.156, 3.305, 9.593], [5.539, 1.998, 6.403], [4.389, 0.881, 6.132], [8.59, 6.039, 11.294], [0.143, 7.566, 10.564], [7.867, 1.144, 9.787], [3.386, 0.126, 7.174], [2.551, 1.563, 10.697], [0.346, 4.957, 10.091], [2.026, 5.938, 6.337], [7.573, 10.432, 17.419], [0.872, 10.228, 15.56], [6.781, 3.682, 9.343], [6.88, 1.986, 5.48], [7.811, 8.13, 5.715], [4.512, 8.522, 9.161], [0.859, 4.606, 8.633], [8.259, 10.348, 12.079], [6.978, 1.113, 16.364], [1.22, 8.806, 6.827], [10.155, 6.073, 11.121], [5.424, 5.415, 10.704], [9.922, 4.499, 6.09], [8.8, 5.603, 5.694], [1.813, 5.718, 7.938], [5.887, 7.891, 8.642], [0.022, 5.94, 14.056], [8.314, 2.132, 16.346], [5.341, 9.121, 17.252], [4.932, 5.23, 8.093], [3.539, 5.602, 5.871], [1.864, 9.556, 10.893], [9.484, 3.897, 17.92], [0.9, 5.006, 5.573], [4.414, 9.869, 10.188], [0.7, 8.93, 9.961], [7.8, 8.685, 10.231], [1.85, 9.994, 14.24], [4.967, 3.49, 6.179], [1.839, 7.519, 6.084], [0.428, 5.755, 12.496], [8.409, 1.913, 6.056], [7.998, 6.759, 7.931], [3.024, 1.074, 8.417], [5.99, 5.124, 21.798], [7.101, 3.374, 21.507], [8.162, -0.034, 19.377], [9.822, 10.372, 21.31], [0.698, 5.09, 19.741], [7.432, 1.625, 23.321], [1.11, 1.209, 16.16], [4.623, 1.622, 23.273], [9.822, 3.367, 21.305], [3.325, 10.371, 22.896], [5.698, 5.672, 14.444], [1.853, 10.371, 21.504], [7.103, 10.376, 21.508], [1.424, 7.089, 16.187], [0.738, 1.621, 21.786], [7.223, 6.888, 16.926], [0.74, 8.621, 21.789], [2.181, 8.622, 23.319], [2.18, 1.624, 23.312], [8.577, 3.371, 22.894], [0.739, 5.12, 21.788], [10.029, 2.0, 17.46], [4.868, 6.569, 18.082], [6.332, 1.109, 19.616], [5.99, 8.626, 21.796], [3.29, 9.045, 19.331], [10.276, 6.817, 19.057], [4.503, 9.347, 14.478], [4.574, 10.374, 21.313], [3.393, 7.05, 19.367], [2.014, 3.511, 19.301], [8.577, 10.374, 22.896], [7.434, 5.122, 23.323], [3.176, 2.123, 16.663], [9.875, 1.622, 23.266], [4.624, 5.123, 23.272], [1.852, 6.871, 21.505], [5.987, 1.625, 21.797], [1.808, 6.808, 18.129], [8.5, 5.764, 19.214], [3.326, 6.87, 22.897], [3.323, 3.371, 22.896], [7.987, 3.765, 19.325], [9.82, 6.87, 21.306], [4.623, 8.621, 23.269], [8.571, 8.348, 18.846], [2.18, 5.121, 23.318], [9.942, 6.765, 17.014], [3.804, 2.752, 18.621], [8.579, 6.872, 22.897], [7.433, 8.628, 23.323], [10.09, 0.026, 18.177], [4.873, 4.381, 18.16], [3.552, 1.426, 14.793], [4.572, 6.872, 21.313], [9.875, 5.12, 23.262], [4.572, 3.372, 21.314], [1.852, 3.373, 21.501], [9.875, 8.617, 23.265], [3.272, 6.875, 15.536], [0.689, 8.532, 19.726], [6.119, 8.756, 19.722], [6.192, 5.09, 19.752], [1.526, 10.176, 18.842], [8.794, 1.878, 19.219], [7.102, 6.875, 21.513], [4.926, 10.363, 18.609], [6.894, 7.04, 18.914], [1.19, 1.588, 19.653], [0.132, 7.504, 14.505], [3.997, 4.02, 16.338], [6.825, 3.971, 17.682], [8.993, 5.417, 14.321], [5.495, 1.446, 16.986], [10.151, 9.296, 13.135], [7.306, 8.142, 14.424], [5.308, 7.632, 15.801], [9.842, 10.034, 15.184], [7.214, 6.361, 13.125], [3.587, 5.116, 14.391], [1.338, 9.11, 16.686], [8.655, 8.668, 16.413], [1.451, 3.158, 17.454], [1.184, 5.269, 14.983], [6.873, 0.528, 14.873], [3.359, 5.03, 19.484], [8.38, 5.042, 16.461], [10.268, 1.758, 9.221], [3.091, 0.468, 17.816], [6.411, 9.751, 13.322]]}, "notes_on_the_results": {"known_limit": "Where our DFT code holds a lanthanide's 4f shell in the core, it uses pslibrary's PAW files with an added f projector. That projector was set by agreement with VASP, so a repeat in VASP isn't wholly independent. "}, "run_times": ["melt and quench of 2 cells with the learned potential PET-MAD, 64 runs (162 atoms): 2,286 to 7,151 s each on 4 vCPUs (AMD EPYC, Intel Xeon).", "r²SCAN relaxation in our DFT code, 127 runs (162 atoms): 120 to 1,140 s each on 16 vCPUs (AMD EPYC, Intel Xeon).", "HSE06 single point in our DFT code, 4 runs (162 atoms): 818 to 1,476 s each on 16 vCPUs (Intel Xeon)."]}